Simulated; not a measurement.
{"formula": "YZr5O12", "space_group": "P1", "property": "electronic permittivity and Born charges", "method": {"name": "HSE06 perturbation theory, with the ions held, on the structure from r²SCAN, in its magnetic order", "program": "dft", "known_error": "In our tests of HSE06 on 15 magnetic insulators, beside four in which it gave no value or didn't finish, the electronic permittivity was typically 6% from the measured one, and no crystal's mean error was much over 10%, except in two compounds of Eu, whose values were 20 and 51% too high."}, "notes": ["The indices and the reflectance, at normal incidence, hold well below the gap and above the vibrations, and the polarisability is by Clausius and Mossotti's relation. A single permittivity is a mean over directions, and the single index and the reflectance follow from the mean electronic permittivity. The principal indices are listed lowest first, and the birefringence is their spread.", "Tensors have x along a and y in the plane of a and b, and a Born tensor is that of the atom at its site's listed position, with a row for each direction of the field. An element's sites are numbered in the structure's order.", "The structure's stability wasn't tested in HSE06.", "The remaining notes are on the crystal's structure and ground state.", "Where the moments lie on non-metals, the gap in r²SCAN can be far narrower than a hybrid functional's.", "r²SCAN can choose the wrong magnetic order, or give one to a crystal that really has none."], "caution": "Some of these results are doubtful; see the notes after them.", "structure": {"cell": {"a": 5.208, "b": 6.372, "c": 7.371, "alpha": 107.68, "beta": 90.59, "gamma": 113.01}, "sites": [["Y", "1a", 0, 0, 0], ["Zr", "1a", 0.0631, 0.0391, 0.5143], ["Zr", "1a", 0.346, 0.7063, 0.1787], ["Zr", "1a", 0.3553, 0.6761, 0.6393], ["Zr", "1a", 0.6889, 0.318, 0.839], ["Zr", "1a", 0.6961, 0.3375, 0.3588], ["O", "1a", 0.0029, 0.6427, 0.9738], ["O", "1a", 0.0753, 0.6946, 0.4027], ["O", "1a", 0.2668, 0.974, 0.7522], ["O", "1a", 0.2939, 0.0556, 0.2571], ["O", "1a", 0.3798, 0.399, 0.0015], ["O", "1a", 0.453, 0.3384, 0.6125], ["O", "1a", 0.5006, 0.5799, 0.3836], ["O", "1a", 0.532, 0.7352, 0.9198], ["O", "1a", 0.7491, 0.9858, 0.3006], ["O", "1a", 0.7742, 0.0038, 0.7105], ["O", "1a", 0.804, 0.2677, 0.0912], ["O", "1a", 0.9709, 0.3797, 0.5941]], "relaxed_in": "r²SCAN", "starting_structure": "a calculated one from the Alexandria database"}, "values": {"electronic_permittivity": 4.97, "refractive_index": 2.23, "principal_refractive_indices": [2.123, 2.165, 2.39], "birefringence": 0.267, "reflectance_below_the_gap": 0.145, "electronic_polarisability_Å3_per_formula_unit": 28.8, "electronic_permittivity_tensor": [[4.52, -0.09, 0.05], [-0.09, 5.59, -0.31], [0.05, -0.31, 4.79]], "born_charges_e": [{"site": "Y", "mean": 4.34, "tensor": [[4.0, -0.36, -0.09], [0.94, 5.45, 0.4], [-0.52, -0.66, 3.56]]}, {"site": "Zr1", "mean": 5.26, "tensor": [[5.8, -0.07, 0.06], [-0.09, 4.9, -0.06], [-0.04, -0.11, 5.08]]}, {"site": "Zr2", "mean": 4.53, "tensor": [[5.29, 0.03, 0], [0.21, 2.57, 0.43], [0.06, 1.04, 5.72]]}, {"site": "Zr3", "mean": 5.48, "tensor": [[4.75, 0.1, 0.06], [-0.7, 5.6, -1.61], [0.2, 0.42, 6.09]]}, {"site": "Zr4", "mean": 5.11, "tensor": [[5.01, 0.13, 0.22], [-1.12, 4.81, 1.41], [0.87, 0.47, 5.51]]}, {"site": "Zr5", "mean": 5.38, "tensor": [[5.24, -0.11, -0.13], [-0.03, 5.49, -0.37], [-0.35, 0, 5.41]]}, {"site": "O1", "mean": -2.5, "tensor": [[-2.48, -0.3, -0.96], [-0.37, -2.63, -0.83], [-0.82, -0.77, -2.38]]}, {"site": "O2", "mean": -2.62, "tensor": [[-2.45, -0.04, 0.28], [0.21, -2.97, -0.07], [0.24, -0.16, -2.43]]}, {"site": "O3", "mean": -2.77, "tensor": [[-2.68, 0.54, 0.09], [0.63, -3.21, -0.43], [0.06, -0.15, -2.42]]}, {"site": "O4", "mean": -2.65, "tensor": [[-2.72, -0.25, -0.03], [-0.41, -2.74, -0.16], [-0.07, -0.23, -2.49]]}, {"site": "O5", "mean": -1.8, "tensor": [[-2.19, 0.24, 0.99], [0.25, -1.44, -0.56], [0.86, -0.72, -1.78]]}, {"site": "O6", "mean": -2.51, "tensor": [[-2.65, -0.06, -0.38], [-0.18, -2.21, 0.09], [-0.39, -0.01, -2.68]]}, {"site": "O7", "mean": -2.63, "tensor": [[-2.67, 0.83, 0.37], [0.82, -2.12, 1.01], [0.44, 0.24, -3.1]]}, {"site": "O8", "mean": -1.72, "tensor": [[-1.67, -0.26, -0.21], [-0.05, -0.69, 0.41], [-0.28, 0.1, -2.8]]}, {"site": "O9", "mean": -2.59, "tensor": [[-2.96, -0.08, -0.83], [-0.1, -2.39, -0.42], [-0.92, -0.24, -2.42]]}, {"site": "O10", "mean": -2.86, "tensor": [[-2.8, -0.25, 0.59], [-0.33, -3.16, 0.15], [0.76, 0.14, -2.63]]}, {"site": "O11", "mean": -2.86, "tensor": [[-2.16, 0.37, 0.35], [0.57, -2.53, 0.62], [0.23, 0.63, -3.9]]}, {"site": "O12", "mean": -2.58, "tensor": [[-2.68, -0.46, -0.37], [-0.25, -2.71, -0.01], [-0.35, 0.01, -2.36]]}]}, "ground_state": {"method": "r²SCAN", "program": "dft", "energy_above_hull_meV_per_atom": 87, "magnetic_order": "ferromagnetic"}, "notes_on_the_results": {"notes": ["Where the gap without exact exchange is narrow or closed, as it is here, HSE06's electronic permittivity can be far off.", "The remaining notes are on the crystal's structure and ground state.", "The crystal's relaxation began in space group C2 with 18 atoms in the primitive cell, and didn't keep that symmetry."]}, "run_times": {"this_property": ["HSE06 single point (18 atoms, 48 k-points, spin-polarised): 66 s on 16 vCPUs (AMD EPYC).", "HSE06 DFPT permittivity and Born charges with their ground state (18 atoms, 48 k-points, further k-points of its own for the field's response, spin-polarised): 8.0 min on 32 vCPUs (AMD EPYC).", "Together these used 4.6 vCPU-hours."]}}